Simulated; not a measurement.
{"formula": "YIr2Al9", "space_group": "I4_1/amd", "property": "relaxed structure and formation energy", "method": {"name": "r²SCAN", "program": "dft", "known_error": "On alloys and other crystals with few anions or none in our tests, it missed measured formation enthalpies by 0.05 eV per atom and volumes by 1.5% on average. Its competing phases and elements may have used any of our builds. Put on one zero, their energies agreed within 0.13 meV per atom in nine of ten, but about one magnetic run in fifty ended in another state."}, "notes": ["A learned potential took the relaxation's first steps, and DFT finished it. No distortion of lower symmetry was looked for, except any that an order of spins or orbitals brings, so the crystal may be unstable against one.", "The values with spin–orbit coupling rest on a further run, with no atom moved. All the others leave it out.", "The hull is built from a list of measured and predicted phases of these elements, in the same method. Most of those were relaxed by a learned potential and then loosely by DFT, which in a few left the potential's cell as it was.", "In our tests the cohesive energies of 22 transition metals missed by 0.4 eV per atom on average, and a compound carries its elements' errors in proportion.", "The states at the Fermi level are averaged over about 0.1 eV.", "A label such as Al1 counts that element's sites, in the structure's order.", "The formation energy is relative to hcp Y (ferromagnetic in r²SCAN, unlike the real metal; the moments lower that metal by about 40 meV per Y atom), fcc Ir and fcc Al.", "Our list of phases has no other structure of this formula, so none was compared."], "values": {"formation_energy_eV_per_atom": -0.597, "energy_above_hull_meV_per_atom": 78, "cohesive_energy_eV_per_atom": 4.82, "band_gap_eV": 0.0, "states_at_fermi_level_per_eV_per_atom": 0.35, "unenhanced_sommerfeld_coefficient_mJ_per_K2_per_mol_of_atoms": 0.83, "density_g_per_cm3": 6.07, "volume_Å3_per_atom": 16.32, "magnetic_order": "none", "formation_energy_with_spin_orbit_eV_per_atom": -0.591, "band_gap_with_spin_orbit_eV": 0.0, "states_at_fermi_level_with_spin_orbit_per_eV_per_atom": 0.36, "dimensions_of_bonding": 3, "is_polar": false, "nearest_neighbours_Å": {"Ir–Al": 2.58, "Y–Al": 3.27}, "neighbours": {"Y": "18 Al (8 at 3.27, 2 at 3.42 and 8 at 3.49 Å)", "Ir": "10 Al (4 at 2.58, 4 at 2.59 and 2 at 2.81 Å)", "Al1": "4 Ir at 2.81 Å, 8 Al at 2.82 Å and 2 Y at 3.42 Å", "Al2": "2 Ir at 2.58 and 2.59 Å, 8 Al at 2.60 to 2.90 Å and 2 Y at 3.27 and 3.49 Å"}, "shortest_distances_of_other_pairs_Å": {"Y–Ir": 3.71}, "lowest_mixture_of_other_formulas": [{"formula": "Y2Ir3Al9", "space_group": "Cmcm", "share_of_atoms": 0.583, "formation_energy_eV_per_atom": -0.941, "structure_is_from": "the Materials Project"}, {"formula": "Ir2Al9", "space_group": "P2_1/c", "share_of_atoms": 0.229, "formation_energy_eV_per_atom": -0.549, "structure_is_from": "the Materials Project"}, {"formula": "Al", "share_of_atoms": 0.188}], "energy_above_that_mixture_meV_per_atom": 78}, "structure": {"origin_choice": 2, "cell": {"a": 10.706, "c": 6.836}, "sites": [["Y", "4a", 0, 0.75, 0.125], ["Ir", "8d", 0, 0, 0.5], ["Al", "4b", 0, 0.25, 0.375], ["Al", "32i", 0.1216, 0.0507, 0.183]], "relaxed_in": "r²SCAN", "before_relaxation": {"source": "a guess, made by putting other elements into a known structure and scaling its cell", "space_group": "I4_1/amd", "origin_choice": 2, "cell": {"a": 10.648, "c": 7.052}, "sites": [["Y", "4a", 0, 0.75, 0.125], ["Ir", "8d", 0, 0, 0.5], ["Al", "4b", 0, 0.25, 0.375], ["Al", "32i", 0.1224, 0.0477, 0.1863]]}}, "notes_on_the_results": {"notes": ["No moments survive from a start with parallel spins."]}, "run_times": {"relaxation_and_ground_state": ["The learned potential PET-MAD, first guess at the structure, which DFT may not use (24 atoms): 10 s on 4 vCPUs (Intel Xeon).", "r²SCAN single point, 2 runs (24 atoms): 13 s (96 k-points, light settings) and 22 s (32 k-points, spin-polarised) on 4 vCPUs (AMD EPYC).", "r²SCAN single point, 2 runs (24 atoms): 9 s (96 k-points, spin-polarised, light settings) and 12 s (256 k-points) on 16 vCPUs (AMD EPYC).", "r²SCAN relaxation (24 atoms, 96 k-points, 5 steps): 11 s on 16 vCPUs (AMD EPYC).", "r²SCAN single point with band energies (24 atoms, 108 k-points, bands at 81 k-points): 14 s on 16 vCPUs (AMD EPYC).", "r²SCAN single point with density of states (24 atoms, 45 k-points, 360-point k-mesh for the density of states): 10 s on 16 vCPUs (AMD EPYC).", "r²SCAN+SOC single point with density of states (24 atoms, 45 k-points, 360-point k-mesh for the density of states): 24 s on 16 vCPUs (AMD EPYC).", "Together these used 24 vCPU-minutes."]}}